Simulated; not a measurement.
{"formula": "LiTaO3", "space_group": "R3c", "property": "a dopant's or impurity's charge states, levels and formation energy", "of": {"defect": "Pb on Ta's site"}, "series": ["Guests on Ta's site in LiTaO3 (R3c)", "Pb on Ta's site in different crystals"], "results": {"r²SCAN": {"method": {"name": "r²SCAN supercell at one k-point, searched from several starting structures in PBEsol, corrected for its size, and set against HSE06's band edges, with the energies of the states that are stable or nearly so from a larger supercell of 190 atoms", "program": "VASP 6.6.1 for the supercells and the alignment of the band edges, and our DFT code for the host's permittivities, gap in HSE06 and competing phases, with our own scripts for the search, the relaxations and the size correction", "known_error": "As it's run here, 23 levels of single acceptors were 0.20 eV from measured ones on average, or 48% of their mean depth, and mostly too deep. It gave no value for 1 more, which may be the harder ones. The tests of the method as it's run here weren't blind: the calculation, and our rules for which values count, were refined after results on those cases had been seen, though nothing was fitted to them. With earlier builds and no larger supercell, a blind test missed our pass mark on 15 acceptors, whose depths were 0.20 eV from measured ones on average (75% of the mean depth), and mostly too large. Formation energies were checked only for 8 interstitial 3d metals in Si, and were 0.43 eV (16%) from measured ones on average, and mostly too low.", "formation_energies": "They are VASP's, all raised by 0.01 eV, which is our DFT code's difference from it on single points at a charge of −1, each with its own elements. That is because VASP's PAW files here are lighter."}, "values": {"host_band_gap_in_HSE06_eV": 5.44, "stable_charges": [3, -1, -3], "further_charges_may_be_stable": true, "transition_levels": [{"charges": "+3/-1", "above_valence_band_eV": 1.12, "below_conduction_band_eV": 4.31}, {"charges": "-1/-3", "above_valence_band_eV": 3.78, "below_conduction_band_eV": 1.66}], "formation_energy_with_fermi_level_at_valence_band_top_eV": {"+3": -0.29, "+1": 2.0, "-1": 4.21, "-2": 8.24, "-3": 11.77}, "formation_energy_with_fermi_level_in_mid_gap_eV": 1.49, "growth_for_these_energies": {"favours_the_defect": "most", "chemical_potentials_from_elements_at_0_K_eV": {"Pb": -1.56, "Ta": -8.49}, "in_equilibrium_with": ["O₂ gas at 1000 K and 1 bar", "solid Pb₃Ta₄O₁₃ (structure by analogy)", "solid Li₃TaO₄ (structure from our own calculations)"]}}, "bader_charges": {"method": "Bader's partition of r²SCAN's density in our DFT code, on VASP's structures and spins, in units of e. They are usually much smaller than formal charges.", "by_the_cell's_charge": {"+3": {"guest": 2.22, "atom_that_it_replaces": 3.05, "nearest_neighbours": [{"element": "O", "count": 6, "mean_charge": -1.05, "in_the_perfect_crystal": -1.32}]}, "−1": {"guest": 2.25, "atom_that_it_replaces": 3.05, "nearest_neighbours": [{"element": "O", "count": 6, "mean_charge": -1.27, "in_the_perfect_crystal": -1.32}]}, "−3": {"guest": 1.45, "atom_that_it_replaces": 3.05, "nearest_neighbours": [{"element": "O", "count": 6, "mean_charge": -1.29, "in_the_perfect_crystal": -1.32}]}}}, "second_code": {"method": "Our DFT code repeated the stable states in r²SCAN as single points on VASP's structures and spins, with its own PAW files and its own energies of the elements. It then searched each for a lower electronic state, with the spin free and the atoms held. The structures, the band edges, any change in a larger supercell and any hydrogen-like estimate are taken from the first calculation, so those aren't checked.", "levels_above_valence_band": {"(−1/−3)": {"VASP_eV": 3.78, "dft_eV": 3.79, "difference_as_percent_of_the_gap": 0.2}}, "formation_energy_from_the_elements_in_mid_gap": {"VASP_eV": 8.41, "dft_eV": 8.42, "difference_as_percent": 0.1}, "search_by_charge": {"+3": "It found no state more than 0.05 eV lower.", "−1": "It found no state more than 0.05 eV lower.", "−3": "It found no state more than 0.05 eV lower."}}, "g0w0": {"method": "Our DFT code ran G₀W₀ from r²SCAN, without spin–orbit coupling, on the host's own cell, with a k-mesh of 3×3×3, and on the defect's closed shells, with the supercell's 80 sites and one k-point. A closed shell's quasiparticle gives the level with the atoms held, and our own code corrects that for the cell's size, taking its charge as a point. VASP's energy of the relaxation that follows is added where an electron leaves, and subtracted where one arrives. A level that takes several electrons at once is the mean of its steps. These levels weren't converged in the cell's size or checked against measurements, and a d or f level can depend strongly on the functional from which G₀W₀ starts.", "host's_gap_eV": 5.8, "levels": {"(−1/−3)": {"r²SCAN's_level_as_percent_of_HSE06's_gap": 70, "G₀W₀'s_level_above_its_valence_band_eV": 3.85, "as_percent_of_its_gap": 66, "steps": [{"from_charge": -1, "to_charge": -2, "G₀W₀'s_level_with_the_atoms_held_eV": 5.29, "r²SCAN's_relaxation_energy_eV": 1.03, "change_in_a_larger_supercell_eV": -0.02}, {"from_charge": -3, "to_charge": -2, "G₀W₀'s_level_with_the_atoms_held_eV": 2.61, "r²SCAN's_relaxation_energy_eV": 0.98, "change_in_a_larger_supercell_eV": -0.13}]}}}}, "HSE06": {"method": {"name": "HSE06 supercell at one k-point, with the atoms relaxed from where r²SCAN left them after a search in PBEsol, and corrected for its size, with r²SCAN's changes of energy in a larger supercell of 190 atoms", "program": "Our DFT code, after the semilocal runs in VASP 6.6.1, with our own scripts for the search, the relaxations and the size correction", "known_error": "As it's run here, 22 levels of single acceptors were 0.12 eV from measured ones on average, or 29% of their mean depth. It gave no value for 2 more, which may be the harder ones. The tests of the method as it's run here weren't blind: the calculation, and our rules for which values count, were refined after results on those cases had been seen, though nothing was fitted to them."}, "values": {"host_band_gap_eV": 5.43, "stable_charges": [3, -1, -3], "further_charges_may_be_stable": true, "transition_levels": [{"charges": "+3/-1", "above_valence_band_eV": 1.24, "below_conduction_band_eV": 4.19}, {"charges": "-1/-3", "above_valence_band_eV": 3.84, "below_conduction_band_eV": 1.59}]}}, "DD-RSH-CAM": {"method": {"name": "DD-RSH-CAM supercell at one k-point, with the atoms relaxed from where r²SCAN left them after a search in PBEsol, and corrected for its size, with r²SCAN's changes of energy in a larger supercell of 190 atoms", "program": "Our DFT code, after the semilocal runs in VASP 6.6.1, with our own scripts for the search, the relaxations and the size correction", "known_error": "As it's run here, 20 levels of single acceptors were 0.53 eV from measured ones on average, or 122% of their mean depth, and mostly too deep. We count that as a miss. It gave no value for 4 more, which may be the harder ones. The tests of the method as it's run here weren't blind: the calculation, and our rules for which values count, were refined after results on those cases had been seen, though nothing was fitted to them."}, "values": {"host_band_gap_eV": 6.54, "stable_charges": [3, -1, -3], "transition_levels": [{"charges": "+3/-1", "above_valence_band_eV": 2.02, "below_conduction_band_eV": 4.53}, {"charges": "-1/-3", "above_valence_band_eV": 4.68, "below_conduction_band_eV": 1.86}], "further_charges_may_be_stable": true}}}, "formation_energy_from_the_elements_in_mid_gap": {"about": "The guest comes from its element at 0 K, and any atom that it replaces returns to its own, so no compound limits their chemical potentials. The Fermi level is in the middle of HSE06's gap, and each method has its own lowest charge there. The elements have r²SCAN's structures and magnetic orders in each method, but for weak moments and moves worth under 0.05 eV, and any change that r²SCAN found in a larger supercell is added in each. Unless it's noted otherwise, the r²SCAN and rev-vdW-DF2 values are VASP's, shifted by our DFT code's difference from it on single points in r²SCAN. The HSE06 value comes from the same code and supercells as its levels, with no dispersion forces. The rev-vdW-DF2 value comes from single points in VASP on r²SCAN's structures and spins, at each charge within 0.5 eV of the lowest in r²SCAN. HSE06's and rev-vdW-DF2's formation energies haven't been checked against measurements. HSE06's value rests on elemental Ta, and a hybrid is poorly suited to a metal with partly filled d bands.", "r²SCAN": {"program": "VASP, shifted towards our DFT code", "charge": -1, "energy_eV": 8.42}, "HSE06": {"program": "our DFT code", "charge": -1, "energy_eV": 8.63, "by_charge_with_fermi_level_at_valence_band_top_eV": {"+3": 6.38, "−1": 11.35, "−3": 19.02}}, "rev-vdW-DF2": {"program": "VASP, shifted towards our DFT code", "charge": -1, "energy_eV": 8.18}, "agreement": {"on_the_sign": "they agree", "spread_eV": 0.45, "spread_as_percent_of_the_mean_size": 5}}, "explaining_quantities": {"about": "These are for the first supercell, and the charges that came out stable, except those whose energy is only an estimate. Each functional relaxes from the last one's structure, and stops once it's predicted to gain under 8 meV more (16 in r²SCAN, after its first step), so distances may be a few hundredths of an Å off its own minimum, or still the last one's. One k-point can split bonds that should be equal, by as much as 6% for a soft centre in a narrow gap, and so a splitting of that size doesn't show a real distortion. A guest's move off its site may be false too. Orbitals are Kohn–Sham ones at the supercell's one k-point, which misses the band edges, and count from that functional's own valence-band top with no correction for the cell's charge, so they aren't transition levels. The nearest atoms needn't all be bonded.", "host_band_edges_on_r²SCAN's_structure_with_the_mean_potentials_aligned": {"r²SCAN": {"valence_band_top_eV": 0.0, "conduction_band_bottom_eV": 4.33}, "HSE06": {"valence_band_top_eV": -0.72, "conduction_band_bottom_eV": 4.71}}, "host_static_permittivity_in_r²SCAN_principal_values": [34.2, 39.5, 39.5], "r²SCAN": {"moments_and_shares": "within VASP's atomic spheres", "nearest_atoms_of_the_replaced_atom_Å": {"O": [1.92, 1.92, 1.92, 2.06, 2.07, 2.07]}, "by_charge": {"+3": {"nearest_atoms_Å": {"O": [2.06, 2.11, 2.14, 2.17, 2.25, 2.3]}, "guest_off_its_site_Å": 0.1, "largest_move_of_a_host_atom_Å": 0.9, "the_cell's_moment_μB": 0, "highest_filled_orbital": {"eV": 0.13, "percent_on_the_guest": 1}, "lowest_empty_orbital": {"eV": 3.05, "percent_on_the_guest": 30}}, "-1": {"nearest_atoms_Å": {"O": [2.08, 2.08, 2.08, 2.19, 2.19, 2.19]}, "guest_off_its_site_Å": 0.02, "largest_move_of_a_host_atom_Å": 0.2, "the_cell's_moment_μB": 0, "highest_filled_orbital": {"eV": 0.03, "percent_on_the_guest": 3}, "lowest_empty_orbital": {"eV": 3.77, "percent_on_the_guest": 28}}, "-3": {"nearest_atoms_Å": {"O": [2.29, 2.29, 2.29, 2.43, 2.43, 2.43]}, "guest_off_its_site_Å": 0.22, "largest_move_of_a_host_atom_Å": 0.51, "the_cell's_moment_μB": 0, "highest_filled_orbital": {"eV": 2.27}, "lowest_empty_orbital": {"eV": 4.4, "percent_on_the_guest": 0}}}}, "HSE06": {"moments_and_shares": "Hirshfeld's and Voronoi's, in our DFT code", "nearest_atoms_of_the_replaced_atom_Å": {"O": [1.91, 1.91, 1.91, 2.06, 2.06, 2.07]}, "by_charge": {"+3": {"nearest_atoms_Å": {"O": [2.1, 2.13, 2.16, 2.23, 2.29]}, "guest_off_its_site_Å": 0.11, "largest_move_of_a_host_atom_Å": 0.92, "the_cell's_moment_μB": 0, "highest_filled_orbital": {"eV": 0.19, "percent_on_the_guest": 1}, "lowest_empty_orbital": {"eV": 4.31}}, "-1": {"nearest_atoms_Å": {"O": [2.08, 2.08, 2.08, 2.17, 2.17, 2.17]}, "guest_off_its_site_Å": 0.01, "largest_move_of_a_host_atom_Å": 0.18, "the_cell's_moment_μB": 0, "highest_filled_orbital": {"eV": 0.05, "percent_on_the_guest": 2}, "lowest_empty_orbital": {"eV": 4.96}}, "-3": {"nearest_atoms_Å": {"O": [2.29, 2.29, 2.29, 2.43, 2.43, 2.43]}, "guest_off_its_site_Å": 0.2, "largest_move_of_a_host_atom_Å": 0.51, "the_cell's_moment_μB": 0, "highest_filled_orbital": {"eV": 2.58, "percent_on_the_guest": 28}, "lowest_empty_orbital": {"eV": 5.55, "percent_on_the_guest": 0}}}}, "DD-RSH-CAM": {"moments_and_shares": "Hirshfeld's and Voronoi's, in our DFT code", "nearest_atoms_of_the_replaced_atom_Å": {"O": [1.9, 1.9, 1.91, 2.06, 2.06, 2.06]}, "by_charge": {"+3": {"nearest_atoms_Å": {"O": [2.03, 2.08, 2.11, 2.15, 2.23, 2.28]}, "guest_off_its_site_Å": 0.13, "largest_move_of_a_host_atom_Å": 0.93, "the_cell's_moment_μB": 0, "highest_filled_orbital": {"eV": 0.21, "percent_on_the_guest": 2}, "lowest_empty_orbital": {"eV": 5.61, "percent_on_the_guest": 28}}, "-1": {"nearest_atoms_Å": {"O": [2.07, 2.07, 2.07, 2.16, 2.16, 2.16]}, "guest_off_its_site_Å": 0.01, "largest_move_of_a_host_atom_Å": 0.18, "the_cell's_moment_μB": 0, "highest_filled_orbital": {"eV": 0.07, "percent_on_the_guest": 3}, "lowest_empty_orbital": {"eV": 6.24, "percent_on_the_guest": 22}}, "-3": {"nearest_atoms_Å": {"O": [2.29, 2.29, 2.29, 2.42, 2.42, 2.43]}, "guest_off_its_site_Å": 0.18, "largest_move_of_a_host_atom_Å": 0.51, "the_cell's_moment_μB": 0, "highest_filled_orbital": {"eV": 2.94, "percent_on_the_guest": 30}, "lowest_empty_orbital": {"eV": 6.69, "percent_on_the_guest": 0}}}}}, "structure": {"host": {"relaxed_in": "r²SCAN", "relaxed_by": "our DFT code", "cell": {"a": 5.137, "c": 13.801}, "sites": [["Li", "6a", 0, 0, 0], ["Ta", "6a", 0, 0, 0.2171], ["O", "18b", 0.0471, 0.3436, 0.286]], "starting_structure": "a measured one from the Crystallography Open Database"}, "defect_in_r²SCAN": {"supercell_vectors_Å": [[5.137, -8.898, 0.0], [-5.137, -8.898, 0.0], [-5.137, -2.966, -9.201]], "the_16_nearest_atoms_from_the_guest_by_charge_Å": {"+3": [["O", 1.73, -0.13, 1.11], ["O", -1.61, 0.23, -1.35], ["O", 0.86, -1.39, -1.38], ["O", 0.87, 1.54, -1.25], ["O", -1.09, 1.07, 1.65], ["O", -1.12, -1.93, 0.54], ["Li", -0.15, 0.13, -2.92], ["Li", 2.63, -1.47, -0.54], ["O", -1.49, 0.11, 2.71], ["Li", -2.75, -1.23, -0.83], ["O", -1.48, -2.71, -0.69], ["Li", -0.07, 3.19, -0.82], ["Li", 2.55, 1.5, 1.79], ["Li", 0.07, -3.06, 1.73], ["O", 1.48, 3.07, 1.07], ["O", -3.5, -0.26, 0.92]], "-1": [["O", 1.83, -0.16, 0.98], ["O", -0.78, 1.67, 0.97], ["O", -1.06, -1.51, 0.96], ["O", -1.64, 0.09, -1.44], ["O", 0.9, 1.38, -1.44], ["O", 0.75, -1.47, -1.43], ["Li", -0.01, 0.01, -2.98], ["Li", -2.55, -1.52, -0.69], ["Li", -0.03, 2.97, -0.68], ["Li", 2.59, -1.47, -0.69], ["Li", 0.0, -2.99, 1.61], ["Li", 2.59, 1.5, 1.62], ["Li", -2.59, 1.51, 1.63], ["O", 1.57, 3.11, 0.94], ["O", 1.92, -2.91, 0.94], ["O", -3.48, -0.2, 0.95]], "-3": [["O", -0.94, 1.93, 0.78], ["O", 2.15, -0.15, 0.78], ["O", -1.21, -1.78, 0.77], ["O", -1.71, 0.08, -1.73], ["O", 0.91, 1.44, -1.73], ["O", 0.79, -1.51, -1.73], ["Li", 0.0, 0.01, -2.99], ["Li", -2.51, -1.48, -0.89], ["Li", 2.54, -1.43, -0.89], ["Li", -0.03, 2.92, -0.89], ["Li", 0.03, -3.03, 1.4], ["Li", 2.62, 1.56, 1.4], ["Li", -2.65, 1.5, 1.4], ["O", 0.89, -1.65, 2.98], ["O", 1.9, -2.88, 0.71], ["O", -1.89, 0.06, 2.98]]}}}, "notes": {"on all the methods": ["Charges from +3 to −3 were calculated, in a supercell of 80 atoms whose images lie 10.3 Å apart. There, at one mean-value k-point, away from Γ, VASP relaxed 122 defect structures with PBEsol, and then, with r²SCAN, the best at each charge that the defect held. A relaxation stops, often at its first step in the second functional, once it is predicted to gain under 4 meV more in the first or 8 meV in the second (16 after its first step), and that gain is counted. One that runs out of steps may have up to 50 meV left. The size correction (after Kumagai and Oba) uses a static permittivity of 34 to 39 by axis. Of the structures in PBEsol, 36 began from random distortions, at charges of +3, +2, −1, −2 and −3, and 19 of these came to no usable end. Where PBEsol left other forms near the best there, the lowest few were relaxed in r²SCAN too. Next, three in PBEsol began from the best structure of a nearby charge. Last, at +3 and +1, 32 in PBEsol began with two of the host's O atoms joined, which led to a lower state at a charge of +3 and +1. That stage, with its finds carried to nearby charges, lowered the first supercell's own state by 0.50 eV at +3 and 0.77 eV at +1.", "Spin–orbit coupling is left out, and could move a level in the 6p shell of Pb by half an eV or more, though hardly one in its 6s shell.", "This Pb has no valence electron left to give once the defect's charge is −1, so at +3 the further holes are on the host's atoms.", "Only the nearest neighbours are listed, so longer bonds may be left out.", "Every value leaves out spin–orbit coupling, which in r²SCAN narrows the host's gap by 0.12 eV (3%).", "The host was relaxed with its symmetry kept. On a coarser k-mesh that both codes took, VASP's gap with the supercell's PAW files differs from our DFT code's in HSE06 by −0.098 eV (−1.8%), and in DD-RSH-CAM by −0.198 eV (−3.0%). The conduction-band bottom is set by our DFT code's gap, so depths below it from VASP's cells would change by as much against VASP's own.", "DD-RSH-CAM's share of exact exchange comes from the electronic permittivity in r²SCAN, and wasn't made self-consistent. Fitted to the screening in the random-phase approximation on r²SCAN's bands, its inverse range is 1.42 Å⁻¹.", "The search can still miss a lower structure. In 91 settled defects of a random sample, twelve further random starting structures at each charge that they held lowered the least energy at some Fermi level by over 0.1 eV in 11, in r²SCAN's first supercell. The median of those falls was 0.4 eV (17% of the gap), and the largest 1.9 eV. Counting unstable charges too, 27 of 424 states fell by over 0.1 eV. This record's values include no such further random structures.", "To scale any error here, 0.1 eV is 1.8% of this crystal's gap in HSE06. The tests and other runs of ours that the methods' notes cite mostly used earlier builds of the programs."], "on r²SCAN": ["Aligned by the mean electrostatic potential, HSE06's valence-band top lies 0.72 eV below r²SCAN's, and its conduction-band bottom 0.38 eV above r²SCAN's, whose gap is 4.33 eV with the supercell's settings. Unless it is said below, a deep level stays put while those edges move, so its depth changes by that edge's shift.", "With r²SCAN, VASP also relaxed the states that are stable or nearly so in a larger supercell, of 190 atoms whose images lie 13.7 Å apart, and corrected them likewise. That changed their energies by +0.04 eV at +3, −0.06 eV at +1, −0.07 eV at 0, −0.02 eV at 0 with the hole trapped, −0.04 eV at −1, −0.07 eV at −2 and −0.19 eV at −3. The results include those changes, while the structures and the relaxation that follows a capture are the first cell's. Any other charge takes the change of the nearest one that was repeated without a trapped carrier. Counting from the valence-band top, the first cell alone gave (+3/−1) unsettled at 1.15 eV; (−1/−3) at 3.86 eV.", "The level (+3/−1) is where those two charges cross, but the charge +2 may be stable between them, since its electron might trap itself in so polar a crystal, and no distortion that would trap it was calculated. Whatever that state's energy, the charges +3 and +1 cross 1.15 eV above the valence-band top and 4.29 eV below the conduction-band bottom. The charge of −1 may not be stable at all, since the state at a charge of +2 may lie lower. The level (−1/−3) takes more than one electron at once (negative U), and there the charge −2 lies 0.25 eV higher.", "At a charge of −1, it has 6 O at 2.08 to 2.19 Å, where Ta had 6 O at 1.91 to 2.07 Å. At a charge of −3, it has 6 O at 2.29 to 2.43 Å, where Ta had 6 O at 1.91 to 2.07 Å. At a charge of +3, it has 6 O at 2.06 to 2.30 Å, where Ta had 6 O at 1.91 to 2.07 Å, and 4 O atoms have moved 0.7 to 0.9 Å off their sites, and two O have formed a bond of 1.49 Å.", "At a charge of +1 it or the atoms near it can rearrange, but the best such structure that was found misses being stable by 0.05 eV where it comes nearest: it has 6 O at 2.06 to 2.33 Å, where Ta had 6 O at 1.91 to 2.07 Å, and one O atom has moved 1.0 Å off its site, and two O have formed a bond of 1.50 Å.", "The following capture's numbers are only for information, and aren't settled, since one of its two states is never stable. At a charge of 0 the defect can capture an electron from the conduction-band bottom, which frees 4.39 eV. The atoms then move, by 3.0 amu^½ Å in mass-weighted distance, and give 1.26 eV to phonons, so the emission peaks at 3.12 eV. Of that relaxation, 0.40 eV is the correction for the cell's size, mostly for the ions' polarisation beyond it. The motion and its forces are only those within the cell. By the forces that set off that motion, the phonons' mean energy is 54 meV, and so the Huang–Rhys factor is 23. That makes the band 0.61 eV wide at half its height in the cold, and 0.70 eV at 300 K. The two states' parabolas cross 1.9 eV up, which is the classical barrier to capture without light. Any error in HSE06's gap passes into these energies. This capture is at the level (0/−1), 1.05 eV above the valence-band top and 4.39 eV below the conduction-band bottom. That isn't among the levels above, since the state at a charge of 0 misses being stable by 0.07 eV where it comes nearest. In that state the hole traps itself. 77% of its orbital is on one O. The O's 2 bonds to Li, of 1.94 to 2.23 Å, lengthen by between 0.00 and 0.40 Å, its bond to Ta, of 1.97 Å, lengthens by 0.19 Å, and its bond to Pb, of 2.08 Å, lengthens by 0.10 Å. The O moves 0.23 Å relative to those neighbours.", "These further numbers aren't settled. A state at a charge of +2 isn't counted, since this method can't put a further, loosely held hole on the same footing as the trapped first one. If it is counted, then by r²SCAN's own states, at +3, +2, +1, 0, −1, −2 and −3, without the trapped one, (+3/−1) lies 1.13 eV above the valence-band top, and the metastable (+3/+2) lies 1.84 eV above the valence-band top.", "With the Fermi level at the valence-band top, the formation energy is 3.16 eV at a charge of 0. By these runs that charge is never stable.", "O₂ is taken as no richer than at 1000 K and 1 bar, and all else is at 0 K. With the Fermi level less than 0.10 eV above the valence-band top, or less than 1.51 eV below the conduction-band bottom, its energy is below zero, so it would form until it had pushed the Fermi level back.", "In such a compound of Ta, HSE06's gap may be too wide as well as too narrow, and the levels' depths err with it. The edges' error also passes into the formation energies of charged states, and of those with a shallow or localised carrier.", "At a charge of +3, some of the holes are in a bond between the host's own O atoms. In r²SCAN the lowest such bond that we found in the perfect crystal, calculated likewise, has its own level (+2/0) 0.78 eV above the valence-band top. To move two of the defect's holes into one far away would cost 0.74 eV at +3. The perfect crystal wasn't tried with several such bonds, which may attract each other, so a level at which a second one forms may still be the host's.", "The chemical potentials rest on energies at 0 K in r²SCAN, by our DFT code, of the elements, the host and any competing phases, each relaxed within its symmetry and searched for lower magnetic states in small cells. Those phases were picked from lists of known and predicted crystals by earlier calculations and learned potentials' estimates, so one may have been missed. Unmeasured cells that seem to be only the host with a little of the guest weren't counted.", "The potentials depend on a compound of which our lists have no measured structure. If it isn't really so stable, the defect would usually cost less.", "Between the charges +3 and −1 this Pb's Bader charge changes by only 0.03 e, so the carriers that make that difference probably lie mostly on the host's atoms."], "on HSE06": ["Our DFT code then relaxed the perfect cell and eight of the defect's structures in HSE06, on the same lattice. The perfect cell's atoms moved by up to 0.02 Å, which gained 0.08 eV, and the defect's structures were given the same moves beforehand. The valence-band top and the gap of 5.43 eV are HSE06's by our DFT code for the crystal's own cell, whose atoms were relaxed likewise, but on a k-mesh and with its symmetry kept. That narrowed the gap by 0.01 eV.", "At each structure's end our DFT code searched for a lower electronic state, with the net spin free. The atoms were held in that search, so it can miss a state that is lower only once they have moved. For the states that count it found none more than 0.03 eV lower.", "With r²SCAN, VASP also relaxed the states that are stable or nearly so in a larger supercell, of 190 atoms whose images lie 13.7 Å apart, and corrected them likewise. That changed their energies by +0.04 eV at +3, −0.06 eV at +1, −0.02 eV at 0, −0.04 eV at −1, −0.07 eV at −2 and −0.19 eV at −3. HSE06 wasn't run in that cell, and its energies at those charges are given the same changes. Any other charge takes the change of the nearest one that was repeated without a trapped carrier. Where its own hole is spread and not trapped, that state takes the change of the one without it.", "As the Fermi level rises through the gap, the defect's charge goes from +3 to −1, then −3. (+3/−1) lies 1.24 eV above the valence-band top and 4.19 eV below the conduction-band bottom. It takes more than one electron at once (negative U), and there the charge +2 lies 0.71 eV higher, +1 lies 0.07 eV higher and 0 lies 0.37 eV higher. (−1/−3) lies 3.84 eV above the valence-band top and 1.59 eV below the conduction-band bottom. It takes more than one electron at once (negative U), and there the charge −2 lies 0.34 eV higher.", "Counting from the valence-band top, the study from r²SCAN's energies, in HSE06's gap of 5.44 eV on r²SCAN's structure, has (+3/−1) unsettled at 1.13 eV; (−1/−3) at 3.78 eV.", "At a charge of −1, it has 6 O at 2.08 to 2.17 Å, where Ta had 6 O at 1.90 to 2.07 Å. At a charge of −3, it has 6 O at 2.29 to 2.43 Å, where Ta had 6 O at 1.90 to 2.07 Å.", "At a charge of +1 it can rearrange, but the best such structure that was found misses being stable by 0.07 eV where it comes nearest: it has 6 O at 2.05 to 2.33 Å, where Ta had 6 O at 1.90 to 2.07 Å, and one O atom has moved 1.0 Å off its site, and two O have formed a bond of 1.47 Å.", "The defect's own relaxation in HSE06 gained 0.08 eV at +3, 0.17 eV at +2, 0.05 eV at +1, 0.02 eV at 0, 0.01 eV at −1, 0.02 eV at −2 and 0.02 eV at −3.", "The following capture's numbers are only for information, and aren't settled, since one of its two states isn't counted as stable. At a charge of 0 the defect can capture an electron from the conduction-band bottom, which frees 4.56 eV. The atoms then move, by 3.2 amu^½ Å in mass-weighted distance, and give 1.46 eV to phonons, so the emission peaks at 3.10 eV. Of that relaxation, 0.40 eV is the correction for the cell's size, mostly for the ions' polarisation beyond it. The motion and its forces are only those within the cell. By the forces that set off that motion, the phonons' mean energy is 54 meV, and so the Huang–Rhys factor is 27. That makes the band 0.66 eV wide at half its height in the cold, and 0.75 eV at 300 K. The two states' parabolas cross 1.7 eV up, which is the classical barrier to capture without light. Any error in HSE06's gap passes into these energies. This capture is at the level (0/−1), 0.87 eV above the valence-band top and 4.56 eV below the conduction-band bottom. That isn't among the levels above, since the state at a charge of 0 misses being stable by 0.37 eV where it comes nearest. In that state, with one unpaired electron and 81% of the atoms' spin on one O, it has 6 O at 2.06 to 2.22 Å, where Ta had 6 O at 1.90 to 2.07 Å.", "In such a compound of Ta, HSE06's gap may be too wide as well as too narrow, and the levels' depths err with it.", "At a charge of +3, some of the holes are in a bond between the host's own O atoms. In HSE06 the lowest such bond that we found in the perfect crystal, calculated likewise, has its own level (+2/0) 0.88 eV above the valence-band top. To move two of the defect's holes into one far away would cost 0.79 eV at +3. The perfect crystal wasn't tried with several such bonds, which may attract each other, so a level at which a second one forms may still be the host's."], "on DD-RSH-CAM": ["Our DFT code then relaxed the perfect cell and eight of the defect's structures in DD-RSH-CAM, on the same lattice. The perfect cell's atoms moved by up to 0.04 Å, which gained 0.30 eV, and the defect's structures were given the same moves beforehand. The valence-band top and the gap of 6.54 eV are DD-RSH-CAM's by our DFT code for the crystal's own cell, whose atoms were relaxed likewise, but on a k-mesh and with its symmetry kept. That narrowed the gap by 0.01 eV. DD-RSH-CAM's share of exact exchange falls from 100% at short range to 22% at long range, which is the inverse of the crystal's electronic permittivity, and is half way between at 0.3 Å. Where a band edge is made of d levels whose shell isn't full, DD-RSH-CAM's gap can be far too wide: by 1 to 3 eV in the monoxides from MnO to NiO (Liu et al., 2020, J. Phys.: Condens. Matter 32, 015502). In our tests it is 0.7 eV too wide in TiO₂, whose shell is empty, and in LiCoO₂, whose cobalt has no moment, it is 6.5 eV where HSE06 gives 4.2.", "At each structure's end our DFT code searched for a lower electronic state, with the net spin free. The atoms were held in that search, so it can miss a state that is lower only once they have moved. For the states that count it found none more than 0.03 eV lower.", "With r²SCAN, VASP also relaxed the states that are stable or nearly so in a larger supercell, of 190 atoms whose images lie 13.7 Å apart, and corrected them likewise. That changed their energies by +0.04 eV at +3, −0.06 eV at +1, −0.02 eV at 0, −0.04 eV at −1, −0.07 eV at −2 and −0.19 eV at −3. DD-RSH-CAM wasn't run in that cell, and its energies at those charges are given the same changes. Any other charge takes the change of the nearest one that was repeated without a trapped carrier. Where its own hole is spread and not trapped, that state takes the change of the one without it.", "As the Fermi level rises through the gap, the defect's charge goes from +3 to −1, then −3. (+3/−1) lies 2.02 eV above the valence-band top and 4.53 eV below the conduction-band bottom. It takes more than one electron at once (negative U), and there the charge +2 lies 0.56 eV higher, +1 lies 0.10 eV higher and 0 lies 0.12 eV higher. (−1/−3) lies 4.68 eV above the valence-band top and 1.86 eV below the conduction-band bottom. It takes more than one electron at once (negative U), and there the charge −2 lies 0.37 eV higher.", "Counting from the valence-band top, the study from r²SCAN's energies, in HSE06's gap of 5.4 eV, has (+3/−1) unsettled at 1.13 eV; (−1/−3) at 3.78 eV. That puts (−1/−3) 1.66 eV below HSE06's conduction-band bottom.", "At a charge of −1, it has 6 O at 2.07 to 2.16 Å, where Ta had 6 O at 1.90 to 2.07 Å. At a charge of −3, it has 6 O at 2.29 to 2.43 Å, where Ta had 6 O at 1.90 to 2.07 Å. At a charge of +3, it has 6 O at 2.03 to 2.28 Å, where Ta had 6 O at 1.90 to 2.07 Å, and 4 O atoms have moved 0.8 to 0.9 Å off their sites, and two O have formed a bond of 1.43 Å.", "At a charge of +1 it can rearrange, but the best such structure that was found misses being stable by 0.10 eV where it comes nearest: it has 6 O at 2.05 to 2.34 Å, where Ta had 6 O at 1.90 to 2.07 Å, and one O atom has moved 1.0 Å off its site, and two O have formed a bond of 1.44 Å.", "The defect's own relaxation in DD-RSH-CAM gained 0.22 eV at +3, 0.31 eV at +2, 0.11 eV at +1, 0.05 eV at 0, 0.03 eV at −1, 0.04 eV at −2 and 0.05 eV at −3.", "The following capture's numbers are only for information, and aren't settled, since one of its two states isn't counted as stable. At a charge of 0 the defect can capture an electron from the conduction-band bottom, which frees 4.65 eV. The atoms then move, by 3.3 amu^½ Å in mass-weighted distance, and give 1.56 eV to phonons, so the emission peaks at 3.09 eV. Of that relaxation, 0.42 eV is the correction for the cell's size, mostly for the ions' polarisation beyond it. The motion and its forces are only those within the cell. By the forces that set off that motion, the phonons' mean energy is 54 meV, and so the Huang–Rhys factor is 29. That makes the band 0.69 eV wide at half its height in the cold, and 0.78 eV at 300 K. The two states' parabolas cross 1.5 eV up, which is the classical barrier to capture without light. Any error in DD-RSH-CAM's gap passes into these energies. This capture is at the level (0/−1), 1.89 eV above the valence-band top and 4.65 eV below the conduction-band bottom. That isn't among the levels above, since the state at a charge of 0 misses being stable by 0.12 eV where it comes nearest. In that state, with one unpaired electron and 86% of the atoms' spin on one O, it has 6 O at 2.06 to 2.21 Å, where Ta had 6 O at 1.90 to 2.07 Å.", "The search didn't go past a charge of +3, at which two O are bonded to each other. Such a state can often take a further hole, so a higher charge may be stable.", "At a charge of +3, some of the holes are in a bond between the host's own O atoms. In DD-RSH-CAM the lowest such bond that we found in the perfect crystal, calculated likewise, has its own level (+2/0) 1.66 eV above the valence-band top. To move two of the defect's holes into one far away would cost 0.81 eV at +3. The perfect crystal wasn't tried with several such bonds, which may attract each other, so a level at which a second one forms may still be the host's."]}, "run_times": ["HSE06 single point, with a search for lower states, in our DFT code, 2 runs (80 atoms): 171 to 482 s each on 8 vCPUs (AMD EPYC).", "HSE06 relaxation, with a search for lower states, in our DFT code, 9 runs (80 atoms): 239 to 2,740 s each on 8 vCPUs (AMD EPYC, Intel Xeon).", "HSE06 band edges of the host in our DFT code (10 atoms): 16 s on 16 vCPUs (AMD EPYC).", "HSE06 relaxation of the host's own cell in our DFT code (10 atoms): 72 s on 8 vCPUs (Intel Xeon).", "HSE06 band edges of the host in our DFT code (10 atoms): 183 s on 8 vCPUs (Intel Xeon).", "DD-RSH-CAM single point, with a search for lower states, in our DFT code, 2 runs (80 atoms): 277 to 613 s each on 8 vCPUs (AMD EPYC).", "DD-RSH-CAM relaxation, with a search for lower states, in our DFT code, 9 runs (80 atoms): 610 to 8,952 s each on 8 vCPUs (AMD EPYC, Intel Xeon).", "DD-RSH-CAM band edges of the host in our DFT code (10 atoms): 32 s on 16 vCPUs (AMD EPYC).", "DD-RSH-CAM relaxation of the host's own cell in our DFT code (10 atoms): 115 s on 8 vCPUs (AMD EPYC).", "DD-RSH-CAM band edges of the host in our DFT code (10 atoms): 120 s on 8 vCPUs (AMD EPYC).", "HSE06 single point of a reference in our DFT code, 2 runs (1 atoms): 18 to 27 s each on 8 vCPUs (AMD EPYC).", "r²SCAN single point, with a search for lower states, in our DFT code, 4 runs (80 atoms): 49 to 76 s each on 8 vCPUs (AMD EPYC, Intel Xeon).", "r²SCAN single point of a reference in our DFT code, 2 runs (1 atoms): 4 s each on 8 vCPUs (AMD EPYC).", "G₀W₀ of the host in our DFT code (10 atoms): 7 s on 16 vCPUs (AMD EPYC).", "G₀W₀ of a doped supercell in our DFT code, 2 runs (80 atoms): 57 to 80 s each on 16 vCPUs (AMD EPYC, Intel Xeon)."]}